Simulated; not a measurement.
{"formula": "TaRhB3", "space_group": "Cmcm", "property": "optical response and colour of a metal", "method": {"name": "r²SCAN", "program": "dft", "known_error": "In our tests on 21 metals, its reflectance near 633 nm missed the measured one by 4 percentage points in the median, but by 19 to 28 in copper, TiN and AuAl₂, and in an earlier test by 38 in VN."}, "notes": ["The spectrum is that of independent particles, without local fields or spin–orbit coupling. The free electrons' damping isn't calculated, but taken as 0.1 eV. The transitions between bands are smeared by 0.1 eV, and their lifetimes, which would smooth peaks and dips, are left out.", "A reflectance is a flat surface's at normal incidence, and the colour is that of its mirror reflection in daylight. They and ε are means over polarisations. The film is free-standing and has that mean ε, and the sunlight is AM1.5G. The sphere is far smaller than the wavelength, and a value for a range is a mean over photon energy.", "The lowest plasmon is taken as the first energy at which ε₁ rises through zero with an ε₂ under 2, or under 5 if that zero is sharp. The strongest peak of energy loss can lie far higher. Over 8 eV ε₁ often grazes zero, so the plasmon can be many eV wide, and another zero could have counted. Its energy hasn't been tested against measurement."], "values": {"unscreened_plasma_energy_of_free_electrons_eV": 4.47, "least_unscreened_plasma_energy_over_polarisations_eV": 3.72, "polarisation_of_plasmon_and_onset": "along c", "lowest_plasmon_eV": 23.02, "interband_onset_eV": null, "reflectance_percent": {"450 nm": 51, "550 nm": 56, "633 nm": 54, "650 nm": 55}, "permittivity_at_633_nm": {"ε1": 4.4, "ε2": 24}, "interband_ε2": {"0.5 eV": 43, "0.75 eV": 40, "1 eV": 38, "1.25 eV": 32, "1.5 eV": 26, "2 eV": 24, "3 eV": 18, "5 eV": 9.1}, "colour_CIELAB": {"L*": 79, "a*": -3, "b*": 3, "C*": 4}, "sunlight_absorbed_by_an_opaque_piece_percent": 42, "daylight_through_a_10_nm_film_percent": 18, "width_of_hyperbolic_range_eV": 0.0, "absorption_of_a_small_sphere_in_water_um2_per_um3": {"400 to 700 nm": 12, "700 to 1350 nm": 4.5}, "mean_interband_ε2_from_800_to_2500_nm": 36}, "structure": {"cell": {"a": 3.283, "b": 18.29, "c": 3.118}, "sites": [["Ta", "4c", 0, 0.0733, 0.25], ["Rh", "4c", 0, 0.7968, 0.25], ["B", "4c", 0, 0.3764, 0.25], ["B", "4c", 0, 0.4753, 0.25], ["B", "4c", 0, 0.6766, 0.25]], "relaxed_in": "r²SCAN", "starting_structure": "a guess, made by putting other elements into a known structure and scaling its cell"}, "ground_state": {"method": "r²SCAN", "program": "dft", "energy_above_hull_meV_per_atom": 19, "magnetic_order": "none"}, "notes_on_the_results": {"notes": ["The free electrons' plasma energy is 4.47 eV (4.4 along a, 3.7 along b and 5.2 along c). The plasmon is given for light polarised along c, where the crystal conducts best. That polarisation's ε₁ first rises through zero at 0.95 eV, but with an ε₂ of 31 that is too damped to count as a plasmon. The lowest zero that is sharp, or has little loss, is the plasmon at 23.02 eV.", "For light polarised along c, the ε₂ of the transitions between bands is already over 1 at 0.3 eV, the lowest energy that is looked at, so no onset is given. A clear window, in which it stays under 1 just above the plasmon, is looked for only where the plasmon lies under 5 eV.", "At 633 nm, depending on the polarisation, it reflects 58% along a, 53% along b and 51% along c, a contrast of 7 points.", "The absorption of a small sphere of it in water has no strong, clear peak between 0.5 and 5 eV, but rises to 43 μm² per μm³ by 5 eV. The sphere's plasmon needs ε₁ near −3.5 and a small ε₂.", "From 2.97 eV to 4.37 eV, ε₁ is negative for one polarisation and positive for another, and that is the widest of several such stretches. But to count as hyperbolic it has to be larger in size than ε₂ in both, and no such range is 0.05 eV wide. Within that stretch it comes nearest at 3.58 eV, where ε is −2.2 + 13i along a, 0.71 + 13i along b and 1.9 + 12i along c."]}, "run_times": {"this_property": ["r²SCAN single point with independent-particle optics (10 atoms, 630 k-points, 315-point k-mesh for the optics, 94 bands, k·p interpolation between the k-points): 88 s on 4 vCPUs (AMD EPYC)."]}}